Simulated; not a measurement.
{"formula": "ZrTaNb14", "space_group": "Cmmm", "property": "electric field gradients and quadrupole couplings", "method": {"name": "r²SCAN", "program": "dft", "known_error": "In our tests on 74 crystals, 83 quadrupole couplings of various elements lay typically 10% from the measured ones, and within 25% four times in five, though small ones can be far off."}, "notes": ["The gradients are for atoms at rest. Vzz is the tensor's principal value of largest size. A coupling is the size of eQVzz/h, for the isotope's tabulated quadrupole moment Q (Stone, IAEA, INDC(NDS)-0833, 2021). A site's number counts its element's sites in the structure's order.", "Spin–orbit coupling is left out, which can move the gradients at and beside Ta. In our tests it moved some heavy elements' by next to nothing, and Bi's in Bi₂Se₃ by over half."], "caution": "Some of these results are doubtful; see the notes after them.", "values": {"sites": {"Zr": {"Vzz_1e21_V_per_m2": null}, "Ta": {"Vzz_1e21_V_per_m2": 3.02, "asymmetry": 0.46, "isotope": "181Ta", "quadrupole_coupling_size_MHz": 231, "highest_NQR_line_MHz": 48.5}, "Nb1": {"Vzz_1e21_V_per_m2": 2.17, "asymmetry": 0.56, "Vzz_axis": "along c", "isotope": "93Nb", "quadrupole_coupling_size_MHz": 16.8, "highest_NQR_line_MHz": 2.72}, "Nb2": {"Vzz_1e21_V_per_m2": 2.28, "asymmetry": 0.84, "Vzz_axis": "along c", "isotope": "93Nb", "quadrupole_coupling_size_MHz": 17.7, "highest_NQR_line_MHz": 2.77}, "Nb3": {"Vzz_1e21_V_per_m2": 4.59, "asymmetry": 0.55, "Vzz_axis": "towards a neighbouring Zr", "isotope": "93Nb", "quadrupole_coupling_size_MHz": 35.5, "highest_NQR_line_MHz": 5.77}, "Nb4": {"Vzz_1e21_V_per_m2": -0.94, "asymmetry": 0.34, "Vzz_axis": "along b", "isotope": "93Nb", "quadrupole_coupling_size_MHz": 7.29, "highest_NQR_line_MHz": 1.2}, "Nb5": {"Vzz_1e21_V_per_m2": 1.11, "asymmetry": 0.57, "Vzz_axis": "at 44° to its shortest bond (to Nb)", "isotope": "93Nb", "quadrupole_coupling_size_MHz": 8.62, "highest_NQR_line_MHz": 1.4}, "Nb6": {"Vzz_1e21_V_per_m2": 3.26, "asymmetry": 0.08, "Vzz_axis": "along its bonds to Nb and Zr", "isotope": "93Nb", "quadrupole_coupling_size_MHz": 25.2, "highest_NQR_line_MHz": 4.2}}}, "structure": {"cell": {"a": 6.643, "b": 9.46, "c": 9.308}, "sites": [["Zr", "2a", 0, 0, 0], ["Ta", "2b", 0.5, 0, 0], ["Nb", "2c", 0.5, 0, 0.5], ["Nb", "2d", 0, 0, 0.5], ["Nb", "4e", 0.25, 0.25, 0], ["Nb", "4f", 0.25, 0.25, 0.5], ["Nb", "8n", 0, 0.2503, 0.248], ["Nb", "8o", 0.2532, 0, 0.2589]], "relaxed_in": "r²SCAN", "starting_structure": "a calculated one from the Alexandria database"}, "ground_state": {"method": "r²SCAN", "program": "dft", "energy_above_hull_meV_per_atom": 26, "magnetic_order": "none"}, "notes_on_the_results": {"notes": ["In 10²¹ V/m², Vzz comes out as −0.21 (asymmetry 0.31) at Zr. That isn't given as a value, since it changes much with the k-points.", "At Nb2, a coarser mesh of k-points changes the gradient by 6%.", "At Nb4, a coarser mesh of k-points changes the gradient by 9%.", "At Nb5, a coarser mesh of k-points changes the gradient by 9%.", "By Löwdin's projections, Nb2's d orbitals hold 4.38 electrons, and dxy + dx²−y² − (dxz + dyz)/2 − dz² is −0.06, with z along the axis of Vzz; Nb3's d orbitals hold 4.42 electrons, and dxy + dx²−y² − (dxz + dyz)/2 − dz² is +0.01, with z along the axis of Vzz; Nb6's d orbitals hold 4.36 electrons, and dxy + dx²−y² − (dxz + dyz)/2 − dz² is −0.01, with z along the axis of Vzz. These counts move charge from anions to cations, so they compare only between sites with like neighbours, and to about 0.03 electron. A positive imbalance makes Vzz more positive, but uneven p orbitals, which aren't counted, often outweigh it.", "At Ta, a coarser mesh of k-points may change the gradient by up to a quarter, or by 0.04 × 10²¹ V/m² where it is small.", "Where the asymmetry is near 1, Vzz's sign and axis say little."]}, "run_times": {"this_property": ["r²SCAN single point with electric field gradients, 2 runs (16 atoms): 14 s (360 k-points) and 43 s (847 k-points) on 16 vCPUs (Intel Xeon).", "r²SCAN single point (16 atoms, 768 k-points): 31 s on 16 vCPUs (Intel Xeon).", "Together these used 23 vCPU-minutes."]}}